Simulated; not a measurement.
{"formula": "Bi3ScO6", "space_group": "R-3", "property": "point defect", "of": {"defect": "interstitial Bi"}, "method": {"name": "DD-RSH-CAM supercell at one k-point, with the atoms held where r²SCAN left them after a search in PBEsol, and corrected for its size", "program": "VASP 6.6.1, with our DFT code for the band gap and the permittivities, and pydefect 0.10.1 for the correction"}, "notes": ["Charges from +3 to −1 were calculated, in a supercell of 60 atoms whose images lie 10.2 Å apart. There, at one mean-value k-point, away from Γ, VASP relaxed 19 defect structures with PBEsol, and then, with r²SCAN, the best at each charge that the defect held. A relaxation stops, often at its first step in the second functional, once it is predicted to gain under 4 meV more in the first or 8 meV in the second, and that gain is counted. One that runs out of steps may have up to 50 meV left. The size correction (after Kumagai and Oba) uses a static permittivity of 19 to 36 by axis.", "Only its likeliest places were calculated, so a lower one may have been missed. Only the nearest neighbours are listed, so longer bonds may be left out.", "In our tests on nine oxides of Zn, Cd or main-group metals, DD-RSH-CAM's gap was always wider than the measured one, by 0.7 eV on average. So this gap may be too wide, and levels may lie nearer one edge or both than is given.", "The remaining notes are on the crystal's structure and ground state.", "With spin–orbit coupling a gap in r²SCAN is usually too narrow, so it needn't be nearer the real one than the gap without."], "caution": "Some of these results are doubtful; see the notes after them.", "values": {"host_band_gap_eV": 4.06, "stable_charges": [3, 1, -1], "further_charges_may_be_stable": true, "transition_levels": [{"charges": "+3/+1", "above_valence_band_eV": 2.08, "below_conduction_band_eV": 1.98}, {"charges": "+1/-1", "above_valence_band_eV": 2.79, "below_conduction_band_eV": 1.27}]}, "structure": {"cell": {"a": 10.219, "c": 10.647}, "sites": [["Bi", "18f", 0.0488, 0.2577, 0.2023], ["Sc", "3a", 0, 0, 0], ["Sc", "3b", 0, 0, 0.5], ["O", "18f", 0.0213, 0.1723, 0.8767], ["O", "18f", 0.0533, 0.1965, 0.3928]], "relaxed_in": "r²SCAN", "starting_structure": "a calculated one from the Alexandria database"}, "ground_state": {"method": "r²SCAN", "program": "our DFT code", "energy_above_hull_meV_per_atom": 59, "magnetic_order": "none"}, "notes_on_the_results": {"notes": ["VASP then ran DD-RSH-CAM on five of the defect's structures and on the perfect cell, with the atoms held. Those are the states that were stable in r²SCAN or might become so, and the hybrid hasn't tested any other charge. The valence-band top is the perfect cell's highest level, moved by r²SCAN's step from its k-point to the true top, and the gap of 4.1 eV is DD-RSH-CAM's by our DFT code. These values leave out spin–orbit coupling, which narrows the ground state's gap by 0.24 eV. DD-RSH-CAM's share of exact exchange falls from 100% at short range to 18% at long range, which is the inverse of the crystal's electronic permittivity, and is half way between at 0.4 Å.", "As the Fermi level rises through the gap, the defect's charge goes from +3 to +1, then −1. (+3/+1) lies 2.08 eV above the valence-band top and 1.98 eV below the conduction-band bottom. It takes more than one electron at once (negative U), and there the charge +2 lies 0.65 eV higher. (+1/−1) lies 2.79 eV above the valence-band top and 1.27 eV below the conduction-band bottom. It takes more than one electron at once (negative U), and there the charge 0 lies 0.56 eV higher.", "Counting from the valence-band top, the study from r²SCAN's energies, in HSE06's gap of 3.5 eV, has (+3/+1) at 1.72 eV; (+1/−1) at 2.28 eV. That puts (+3/+1) 1.74 eV and (+1/−1) 1.18 eV below HSE06's conduction-band bottom.", "At a charge of +3, it has 4 O at 2.13 to 2.58 Å. At a charge of +1, it has 3 O at 2.20 to 2.29 Å, and one Bi atom has moved 1.5 Å away from it. At a charge of −1, it has 2 O at 2.22 to 2.46 Å, and 2 Bi atoms have moved 0.8 to 1.0 Å away from it.", "At a charge of −1 at least one starting structure didn't settle, or rearranged the whole cell, and is left out. The search stops at a charge of +3, though the defect has more electrons to lose. So a level may be missing where the Fermi level is low.", "The remaining notes are on the crystal's structure and ground state.", "Without spin–orbit coupling, a wide gap in r²SCAN of an oxide of Bi is typically within about 10% of the measured edge of absorption."], "on_the_method": {"known_error": "This sort of defect wasn't checked systematically, but donors' levels deeper than 0.1 eV were 0.4 eV from measured ones on average, and anion vacancies' 0.2 eV."}}, "run_times": {"this_property": ["Our DFT code, r²SCAN DFPT permittivity and Born charges with their ground state (20 atoms, 54 k-points, further k-points of its own for the field's response): 19 s on 16 vCPUs (AMD EPYC).", "Our DFT code, RPA@r²SCAN dielectric matrix at one q-point with its ground state (20 atoms, 4 k-points, 1,339 empty bands, 150 eV screening cutoff): 23 s on 16 vCPUs (AMD EPYC).", "Our DFT code, DD-RSH-CAM single point (20 atoms, 54 k-points): 1.8 min on 16 vCPUs (AMD EPYC).", "Our DFT code, DD-RSH-CAM's screened stand-in single point with band energies (20 atoms, 54 k-points, bands at 1 k-point): 2.8 min on 16 vCPUs (AMD EPYC).", "Our DFT code, r²SCAN single point (20 atoms, 54 k-points): 15 s on 4 vCPUs (Intel Xeon 6975P-C).", "Our DFT code, HSE06 single point with band energies (20 atoms, 54 k-points, bands at 1 k-point): 1.8 min on 16 vCPUs (AMD EPYC).", "Our DFT code, r²SCAN single point with band energies (20 atoms, 81 k-points, bands at 4 k-points): 17 s on 4 vCPUs (AMD EPYC).", "Our DFT code, r²SCAN DFPT Γ-point phonons, permittivity and Born charges with their ground state (20 atoms, 54 k-points, further k-points of its own for the field's response): 67 s on 16 vCPUs (AMD EPYC).", "pydefect, finite-size charge corrections, 25 runs: 2 to 3 s each on 4 vCPUs, summing to 60 s.", "Its runs, timed or not, include those on the perfect crystal, and the semilocal search for the defect's structures."]}}